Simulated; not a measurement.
{"formula": "Na3Hg2", "space_group": "P4_2/mnm", "property": "relaxed structure and formation energy", "method": {"name": "r²SCAN", "program": "our DFT code", "known_error": "On alloys and other crystals with few anions or none in our tests, it missed measured formation enthalpies by 0.05 eV per atom and volumes by 1.5% on average. Its competing phases and elements may have used any of our builds. Put on one zero, their energies agreed within 0.13 meV per atom in nine of ten, but about one magnetic run in fifty ended in another state."}, "notes": ["The values with spin–orbit coupling rest on a further run, with no atom moved. All the others leave it out. In our tests on six compounds, our DFT code and VASP differed by 0.01 eV per atom on average in the coupling's effect on the formation energy.", "The hull is built from a list of measured and predicted phases of these elements, in the same method. Most of those were relaxed by a learned potential and then loosely by DFT, which in a few left the potential's cell as it was.", "The states at the Fermi level are averaged over about 0.1 eV.", "A label such as Na1 counts that element's sites, in the structure's order.", "The formation energy is relative to bcc Na and solid Hg.", "The relaxed crystal is itself among the listed phases, one from the Materials Project."], "values": {"formation_energy_eV_per_atom": -0.177, "energy_above_hull_meV_per_atom": 53, "cohesive_energy_eV_per_atom": 1.01, "band_gap_eV": 0.0, "states_at_fermi_level_per_eV_per_atom": 0.43, "unenhanced_sommerfeld_coefficient_mJ_per_K2_per_mol_of_atoms": 1.02, "density_g_per_cm3": 5.77, "volume_Å3_per_atom": 27.07, "magnetic_order": "none", "formation_energy_with_spin_orbit_eV_per_atom": -0.202, "band_gap_with_spin_orbit_eV": 0.0, "states_at_fermi_level_with_spin_orbit_per_eV_per_atom": 0.44, "dimensions_of_bonding": 3, "is_polar": false, "nearest_neighbours_Å": {"Hg–Hg": 2.98, "Na–Hg": 3.07, "Na–Na": 3.13}, "neighbours": {"Na1": "6 Na (2 at 3.35, 2 at 3.46 and 2 at 3.50 Å) and 8 Hg (4 at 3.65 and 4 at 3.87 Å)", "Na2": "6 Hg (2 at 3.10 and 4 at 3.20 Å) and 5 Na (1 at 3.13, 2 at 3.47 and 2 at 3.50 Å)", "Na3": "6 Hg (2 at 3.07 and 4 at 3.13 Å) and 4 Na (2 at 3.35 and 2 at 3.47 Å)", "Hg": "1 Hg at 2.98 Å and 10 Na (6 at 3.07 to 3.20 and 4 at 3.65 to 3.87 Å)"}, "lowest_mixture_of_other_formulas": [{"formula": "NaHg", "space_group": "Cmcm", "share_of_atoms": 0.56, "formation_energy_eV_per_atom": -0.266, "structure_is_from": "the Materials Project"}, {"formula": "Na8Hg3", "space_group": "R-3c", "share_of_atoms": 0.44, "formation_energy_eV_per_atom": -0.164, "structure_is_from": "the Materials Project"}], "energy_above_that_mixture_meV_per_atom": 44}, "measured": ["Measured: density 5.66 g/cm³ (Na3Hg2 type, X-ray density from lattice parameters).", "Measured: formation enthalpy -96 kJ/mol (298 K).", "Measured: formation enthalpy -96 kJ/mol, or -0.2 eV/atom (298 K).", "Measured: formation enthalpy -21.9 kcal/mol (298 K).", "Measured: volume 27.57 Å³/atom (193 K, diffraction).", "Measured: volume 28.31 Å³/atom (diffraction)."], "structure": {"cell": {"a": 8.849, "c": 6.914}, "sites": [["Na", "4c", 0, 0.5, 0], ["Na", "4f", 0.1251, 0.1251, 0], ["Na", "4g", 0.3468, 0.6532, 0], ["Hg", "8j", 0.3422, 0.3422, 0.2159]], "relaxed_in": "r²SCAN", "before_relaxation": {"source": "a calculated one from the Materials Project", "space_group": "P4_2/mnm", "cell": {"a": 8.534, "c": 7.185}, "sites": [["Na", "4c", 0, 0.5, 0], ["Na", "4f", 0.1315, 0.1315, 0], ["Na", "4g", 0.3162, 0.6838, 0], ["Hg", "8j", 0.3621, 0.3621, 0.2014]]}}, "notes_on_the_results": {"notes": ["DFT reaches this structure both by itself and after a learned potential has taken the relaxation's first steps. No distortion of lower symmetry was looked for, except any that an order of spins or orbitals brings, so the crystal may be unstable against one.", "The crystal lies 53 meV per atom above another structure of this formula, a measured one (COD 2209338) in space group P4_2/mnm too but with its atoms arranged differently. That structure has a formation energy of −0.230 eV per atom and 27.2 Å³ per atom, and is listed with 20 atoms in its primitive cell. On its own mesh of k-points, that structure's gap is zero in r²SCAN.", "No lower state came from starting with parallel spins."]}, "run_times": {"relaxation_and_ground_state": ["Our DFT code, r²SCAN single point, 4 runs (20 atoms): from 14 s (72 k-points, light settings) to 24 s (16 k-points, spin-polarised) on 4 vCPUs (AMD EPYC), summing to 68 s.", "Our DFT code, r²SCAN single point, 5 runs (20 atoms): from 9 s (72 k-points, spin-polarised, light settings) to 12 s (160 k-points) on 16 vCPUs (AMD EPYC), summing to 53 s.", "Our DFT code, r²SCAN relaxation, 6 runs (20 atoms): from 7 s (45 k-points, 2 steps) to 55 s (160 k-points, 11 steps) on 16 vCPUs, summing to 2.4 min.", "Our DFT code, r²SCAN single point with band energies (20 atoms, 96 k-points, bands at 54 k-points): 16 s on 16 vCPUs (AMD EPYC).", "Our DFT code, r²SCAN single point with density of states (20 atoms, 54 k-points, 432-point k-mesh for the density of states): 12 s on 16 vCPUs (AMD EPYC).", "Our DFT code, r²SCAN+SOC single point with density of states (20 atoms, 54 k-points, 432-point k-mesh for the density of states): 51 s on 16 vCPUs (AMD EPYC).", "Together these used 78 vCPU-minutes."]}}